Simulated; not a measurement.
{"formula": "Fe2P", "space_group": "P-62m", "property": "relaxed structure and ground state", "method": {"name": "r²SCAN", "program": "dft", "in_general": "The crystal is relaxed with density functional theory in a plane-wave PAW code, using r²SCAN, a meta-GGA functional, with spin. DFT starts from a learned potential's guess (PET-MAD or PET-OMat) where that lies near the starting structure, and from the starting structure too where the guess goes far. A few collinear magnetic orders are tried wherever a moment survives, and the relaxation keeps the starting symmetry unless such an order lowers it. All this is at 0 K, for perfectly ordered crystals, without zero-point energy, spin–orbit coupling, a Hubbard U or long-range dispersion forces.", "caveats": ["In our tests r²SCAN made most magnetic metals' net moments too large, a few by over half. A weak moment can be several times too large, and even a large one may not be real.", "r²SCAN puts the magnetic metals Cr, Fe and Co too low in energy beside many of their compounds, so one that has been made can seem unstable, most of all where that element is among its competing phases. In our tests, the formation energies of CoSb, Co₂P, Zr₂Co, HfCo₂, FeGe, FeSi and Cr₃Si lay about 0.1 to 0.2 eV per atom above measured ones, but those of Pt's alloys with Cr or Fe (CrPt₃, FePt, FePt₃ and Fe₃Pt) lay about as far below."]}, "notes": ["r²SCAN puts the magnetic metals Cr, Fe and Co too low in energy beside many of their compounds, so one that has been made can seem unstable, most of all where that element is among its competing phases. In our tests, the formation energies of CoSb, Co₂P, Zr₂Co, HfCo₂, FeGe, FeSi and Cr₃Si lay about 0.1 to 0.2 eV per atom above measured ones, but those of Pt's alloys with Cr or Fe (CrPt₃, FePt, FePt₃ and Fe₃Pt) lay about as far below.", "In our tests r²SCAN made most magnetic metals' net moments too large, a few by over half. A weak moment can be several times too large, and even a large one may not be real."], "caution": "Some of these results are doubtful; see the notes after them.", "values": {"volume_Å3_per_atom": 10.95, "density_g_per_cm3": 7.21, "formation_energy_eV_per_atom": -0.306, "cohesive_energy_eV_per_atom": 4.54, "band_gap_eV": 0.0, "magnetic_order": "ferromagnetic", "net_spin_moment_μB_per_formula_unit": 3.14, "largest_atomic_spin_moment_μB": 2.46}, "structure": {"cell": {"a": 5.783, "c": 3.403}, "sites": [["Fe", "3f", 0.413, 0, 0], ["Fe", "3g", 0.7429, 0, 0.5], ["P", "1a", 0, 0, 0], ["P", "2d", "1/3", "2/3", 0.5]], "relaxed_in": "r²SCAN", "starting_structure": "a measured one from the Crystallography Open Database", "before_relaxation": {"space_group": "P-62m", "cell": {"a": 5.868, "c": 3.458}, "sites": [["Fe", "3f", 0.404, 0, 0], ["Fe", "3g", 0.745, 0, 0.5], ["P", "1a", 0, 0, 0], ["P", "2d", "1/3", "2/3", 0.5]]}}, "measured": ["Measured at 295 K: a = 5.868 Å and c = 3.458 Å (Fujii et al., Journal of the Physical Society of Japan, 1979; COD 9012615). The relaxed volume is 4.4% smaller. In the measured cell, the relaxed fractional coordinates put every atom within 0.06 Å of its measured place."], "notes_on_the_results": {"notes": ["Relaxed Fe₂P: space group P-62m, 9 atoms in the primitive cell, 10.95 Å³ per atom, 7.21 g/cm³", "Neighbours: Fe1 has 5 P (1 at 2.39 and 4 at 2.44 Å) and 6 Fe (2 at 2.56 and 4 at 2.69 Å). Fe2 has 4 P (2 at 2.18 and 2 at 2.26 Å) and 8 Fe (2 at 2.56, 2 at 2.58 and 4 at 2.69 Å) [FeP₄ tetrahedron, angles 98 to 115°]. P1 has 9 Fe (6 at 2.26 and 3 at 2.39 Å) [PFe₉ tricapped trigonal prism]. P2 has 9 Fe (3 at 2.18 and 6 at 2.44 Å) [PFe₉ tricapped trigonal prism].", "Formation energy: −0.306 eV per atom, from ferromagnetic bcc Fe (space group Im-3m) and black P (space group Cmce; measured enthalpies usually start from red P or else from white P, which lies higher).", "Magnetism: ferromagnetic, with a net moment of 3.14 μB per formula unit (μ₀M = 1.114 T). The moments within atomic spheres, whose radii are about 0.4 of each atom's shortest bond and so grow with it, are Fe1 2.46, Fe2 0.84, P1 −0.05, P2 −0.05 μB.", "This is the lowest state found from 15 collinear starts. On the structure relaxed from parallel spins, rougher runs with fewer k-points give the states these energies in meV per Fe, by the share of pairs that are opposed: parallel, 0; none of Fe1–Fe2 at 2.56 Å, 2/3 of Fe2–Fe2 at 2.58 Å and none of Fe1–Fe1 at 4.14 Å, +47; none of Fe1–Fe2 at 2.56 Å, 2/3 of Fe2–Fe2 at 2.58 Å and 2/3 of Fe1–Fe1 at 4.14 Å, +52; all of Fe1–Fe2 at 2.56 Å, none of Fe2–Fe2 at 2.58 Å and none of Fe1–Fe1 at 4.14 Å, +152. With each relaxed and with the full k-points, the best other state lies 35 meV per Fe higher. The list leaves out further states, from +83 up.", "By our own fit to the orders' energies, the couplings compete. So a non-collinear order, which this search leaves out, may be lower.", "Band gap (r²SCAN): none, so it is a metal. The density of states at the Fermi level, averaged over about 0.1 eV, is 0.45 per eV per atom. Its spin polarisation is 62%, in favour of the minority spin."], "on_the_method": {"caveats": ["By our own fit to the orders' energies, the couplings compete. So a non-collinear order, which this search leaves out, may be lower."]}}, "run_times": {"this_calculation": ["r²SCAN single point, 14 runs (9 atoms): from 10 s (360 k-points, light settings) to 51 s (1,500 k-points, spin-polarised) on 4 vCPUs, summing to 6.0 min.", "r²SCAN single point, 2 runs (18 atoms, 180 k-points, spin-polarised, light settings): 7 to 15 s each on 16 vCPUs (AMD EPYC).", "r²SCAN single point (18 atoms, 750 k-points, spin-polarised): 4 s on one H100 GPU.", "r²SCAN relaxation, 3 runs (9 atoms, spin-polarised): from 46 s (396 k-points, 10 steps) to 83 s (396 k-points, 8 steps) on 4 vCPUs (Intel Xeon), summing to 3.0 min.", "r²SCAN relaxation, 2 runs (18 atoms, spin-polarised): 44 s (210 k-points, 7 steps) and 2.0 min (294 k-points, 11 steps) on 16 vCPUs (AMD EPYC).", "r²SCAN single point, 2 runs (spin-polarised, light settings): 96 s (18 atoms, 180 k-points) and 3.0 min (9 atoms, 360 k-points) on 4 vCPUs.", "r²SCAN single point, 2 runs (18 atoms, 180 k-points, spin-polarised, light settings): 2.0 to 3.2 min each on 16 vCPUs (Intel Xeon).", "r²SCAN single point with band energies (9 atoms, 1,500 k-points, bands at 204 k-points, spin-polarised): 23 s on 16 vCPUs (Intel Xeon).", "Together these used 3.2 vCPU-hours and 4 s of an H100."]}}